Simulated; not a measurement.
{"formula": "NbNi2Pd3", "space_group": "Cmmm", "property": "electric field gradients and quadrupole couplings", "method": {"name": "r²SCAN", "program": "our DFT code", "known_error": "In our tests on 74 crystals, 83 quadrupole couplings of various elements lay typically 10% from the measured ones, and within 25% four times in five, though small ones can be far off."}, "notes": ["The gradients are for atoms at rest. Vzz is the tensor's principal value of largest size. A coupling is the size of eQVzz/h, for the isotope's tabulated quadrupole moment Q (Stone, IAEA, INDC(NDS)-0833, 2021). A site's number counts its element's sites in the structure's order.", "The gradient at Ni is less sure than the known error says. In our repeats of gradients over 0.3 × 10²¹ V/m² that passed our other checks, our DFT code's and VASP's sizes differed by over a quarter at 17 of 48 sites of Ni and 12 of 44 of Ir, against 4% of all others."], "caution": "Some of these results are doubtful; see the notes after them.", "structure": {"cell": {"a": 3.85, "b": 11.316, "c": 3.813}, "sites": [["Nb", "2a", 0, 0, 0], ["Ni", "4i", 0, 0.3397, 0], ["Pd", "2c", 0.5, 0, 0.5], ["Pd", "4j", 0, 0.1695, 0.5]], "relaxed_in": "r²SCAN", "starting_structure": "a calculated one from the Alexandria database"}, "values": {"sites": {"Nb": {"Vzz_1e21_V_per_m2": -0.53, "asymmetry": 0.4, "Vzz_axis": "along b", "isotope": "93Nb", "quadrupole_coupling_size_MHz": 4.09, "highest_NQR_line_MHz": 0.672}, "Ni": {"Vzz_1e21_V_per_m2": -3.31, "asymmetry": 0.14, "isotope": "61Ni", "quadrupole_coupling_size_MHz": 13.0, "highest_NQR_line_MHz": 6.5}, "Pd1": {"Vzz_1e21_V_per_m2": -8.97, "asymmetry": 0.14, "isotope": "105Pd", "quadrupole_coupling_size_MHz": 143, "highest_NQR_line_MHz": 42.8}, "Pd2": {"Vzz_1e21_V_per_m2": -5.09, "asymmetry": 0.66, "isotope": "105Pd", "quadrupole_coupling_size_MHz": 81.2, "highest_NQR_line_MHz": 22.7}}}, "ground_state": {"method": "r²SCAN", "program": "our DFT code", "energy_above_hull_meV_per_atom": 115, "magnetic_order": "none"}, "notes_on_the_results": {"notes": ["At Nb, a coarser mesh of k-points changes the gradient by 6%.", "By Löwdin's projections, Nb's d orbitals hold 4.16 electrons, and dxy + dx²−y² − (dxz + dyz)/2 − dz² is −0.05, with z along the axis of Vzz. These counts move charge from anions to cations, so they compare only between sites with like neighbours, and to about 0.03 electron. A positive imbalance makes Vzz more positive, but uneven p orbitals, which aren't counted, often outweigh it.", "The gradient at Pd1 and Pd2 is what is left of large parts that cancel. In our repeats of gradients over 0.3 × 10²¹ V/m² that passed our other checks, our DFT code's and VASP's sizes differed by over a quarter at 3 of 36 sites of Pd and 12 of 55 of Pt.", "At Ni, Pd1 and Pd2, a coarser mesh of k-points may change the gradient by up to a quarter, or by 0.04 × 10²¹ V/m² where it is small."]}, "run_times": {"this_property": ["Our DFT code, r²SCAN single point with electric field gradients (6 atoms, 4,500 k-points): 27 s on 16 vCPUs (Intel Xeon).", "Our DFT code, r²SCAN single point with electric field gradients (6 atoms, 2,304 k-points): 43 s on 4 vCPUs (Intel Xeon).", "Our DFT code, r²SCAN single point (6 atoms, 972 k-points): 58 s on 4 vCPUs (Intel Xeon).", "Together these used 14 vCPU-minutes."]}}